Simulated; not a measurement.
{"formula": "SrPo", "space_group": "Fm-3m", "property": "refractive index and optical absorption", "method": {"name": "r²SCAN+rVV10 by independent particles, moved to HSE06's gap, without excitons, local fields, phonons or spin–orbit coupling", "program": "dft", "known_error": "In our tests on 54 crystals with direct gaps over 1.2 eV, it missed the refractive index measured below the gap by 3% on average, while Abbe numbers were about a quarter too high, and absorption near the edge was often only half the measured."}, "notes": ["The onsets share the error of HSE06's gap. We have no test against measurement on compounds of Po or At, and in our tests on 56 of Tl, Pb or Bi, HSE06 without spin–orbit coupling missed the measured gap by 0.5 eV on average, and was usually too wide.", "The remaining notes are on the crystal's structure and ground state.", "Rough estimates, from structures that learned potentials relaxed, put some other structures of this formula higher, and DFT didn't calculate them.", "Nearly all the compounds of Po from which the hull is built are copies of like elements' compounds, so a missing competing phase is likelier than usual.", "Without spin–orbit coupling, the gap in r²SCAN+rVV10 of a compound of Pb, Bi or Po can be far wider than the real one, as it is in PbTe and Bi₂Te₃.", "With spin–orbit coupling a gap in r²SCAN+rVV10 is usually too narrow, so it needn't be nearer the real one than the gap without."], "caution": "Some of these results are doubtful; see the notes after them.", "structure": {"cell": {"a": 6.811}, "sites": [["Sr", "4a", 0, 0, 0], ["Po", "4b", 0.5, 0.5, 0.5]], "relaxed_in": "r²SCAN+rVV10", "starting_structure": "a measured one from the Crystallography Open Database"}, "values": {"refractive_index_at_long_wavelengths": 2.53, "electronic_permittivity": 6.4, "refractive_index_at_589_nm": 2.83, "abbe_number": null, "onset_of_direct_absorption_at_1_per_μm_eV": 2.45, "onset_above_band_gap_eV": 0.24, "onset_of_direct_absorption_at_10_per_μm_eV": 2.87, "direct_absorption_at_589_nm_per_μm": 0, "efficiency_of_an_ideal_solar_cell_0.5_μm_thick_by_direct_absorption_percent": 11.6}, "ground_state": {"method": "r²SCAN+rVV10", "program": "dft", "energy_above_hull_meV_per_atom": 0, "magnetic_order": "none"}, "notes_on_the_results": {"notes": ["Every transition is moved up by 0.06 eV, which makes the least direct gap 2.41 eV, as in HSE06. The band gap in HSE06 is 2.21 eV, and without phonons nothing is absorbed between the two.", "The transition across r²SCAN+rVV10's least direct gap, at Γ, is allowed: its Kane energy 2|p|²/m is 14.07 eV, as a mean over polarisations. That is summed over the 3 transitions within about 0.03 eV of the lowest.", "Up to 9 eV, the mean ε₂, smoothed, has a peak of 11 at 5.0 eV.", "The index rises by 0.3609 from 656 to 486 nm, for an Abbe number of 5.1, which doesn't count, since the crystal absorbs at or near those wavelengths.", "Sunlight (AM1.5G) offers 10.4 mA/cm² above the band gap of 2.21 eV, of which a film 500 nm thick on a mirror, with no reflection at its front, absorbs 6.6 by direct transitions. With only the radiative loss of a perfect absorber with that gap, a film's efficiency would be 11.6%.", "Spin–orbit coupling, which is left out, narrows the least direct gap by 0.83 eV, and may move the onsets by as much. The absorption at 589 nm could then be much stronger. A solar cell's efficiency could be far from this one."]}, "run_times": {"this_property": ["HSE06 single point with band energies (2 atoms, 5×5×5 k-mesh, bands at 2 k-points): 9 s on 16 vCPUs (AMD EPYC).", "r²SCAN+rVV10 single point with independent-particle optics, 2 runs (2 atoms, 6×6×6 k-mesh): 6 s (1 k-point for the optics, 11 empty bands) and 9 s (20 empty bands) on 4 vCPUs (AMD EPYC).", "Together these used 3.4 vCPU-minutes."]}}